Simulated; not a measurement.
{"material": "amorphous SiO₂/largely crystalline HfO₂ with an oxide layer of 75% B and 25% Li", "family": "dipole layers between amorphous silica and largely crystalline hafnia", "design": {"dopant": "Li", "codopant": "B", "share": 75}, "added_cations_1e14_per_cm2": {"B": 5.44, "Li": 1.81}, "method": "Learned potentials made this structure. NEP89 quenched the two films, and PET-MAD relaxed them, and then, with every mass set to 25 u, melted the middle of the stack at 5000 K, held it at 3200 K for 4.5 ps, cooled it to 1400 K in 9 ps and then to 100 K, and relaxed it. r²SCAN at 500 eV (PAW, Γ point, dipole correction) then relaxed it for up to 12 steps, towards 0.12 eV/Å. Atoms tagged 0 stayed where the potentials put them, and those tagged 2 moved as one body. The undoped stacks' and crystalline oxides' values were calculated beforehand in the DFT code, with the same PAW files. A threshold shift is the vacuum step of a blank, which is the same stack with a layer of HfO₂, less this stack's.", "check_against_measurements": "This method missed its check: for six elements, differences between mean shifts were 0.32 V off, where 0.25 was allowed and predicting no change gives 0.44. That supports a large change's direction, and not its size. The other quantities are unchecked. No measured shift was compared for B. No measured shift was compared for Li.", "limits": "There is no silicon channel, gate metal or fixed charge, and the layer was put at the interface by hand. The potentials have no explicit long-range electrostatics. PET-MAD's energies favour large dipoles more than r²SCAN's do, so it probably exaggerates differences between layers. The slab's free faces can set its gap. The melt's height is fixed by an assumed volume for each oxide, which the added thickness mostly repeats.", "note": "This is one small glass. Its step scatters from glass to glass by 0.6 to 1.2 V, depending on the layer, so only the mean of many is a prediction. A state's shares are as the DFT code divides it among the atoms, and another division would give other shares.", "zero_of_the_shifts": "The blank only adds HfO₂ to HfO₂, which should shift nothing, yet its vacuum step lies 0.26 ± 0.05 V from that of the stack with no layer, for an unknown cause. So the zero of these shifts is unsure by about that much, and those from the blank were mostly more negative than the measured ones.", "threshold_shift_of_all_cells_V": {"mean": -0.619, "standard_error": 0.096, "cells": 128, "mean_from_the_stack_with_no_layer": -0.355}, "r2SCAN": {"vacuum_step_hafnia_less_silica_eV": 1.21, "slab_gap_eV": 2.987, "highest_filled_state_shares": {"O": 0.94, "Si": 0.0, "Hf": 0.06, "B": 0.0, "Li": 0.0}, "lowest_empty_state_shares": {"O": 0.7, "Si": 0.28, "Hf": 0.0, "B": 0.0, "Li": 0.02}, "threshold_shift_V": -2.913, "largest_force_left_eV_per_angstrom": 0.101, "dopants": {"B": {"effective_coordination_number": 2.95, "oxygen_bond_angstrom": 1.37, "share_of_its_oxygens_on_Si": 0.24, "share_of_its_oxygens_on_Hf": 0.71}, "Li": {"effective_coordination_number": 3.03, "oxygen_bond_angstrom": 2.012, "share_of_its_oxygens_on_Si": 0.86, "share_of_its_oxygens_on_Hf": 0.0}}, "Si_O_Si_bridges": 45, "oxygens_on_one_Si": 6, "O_O_bonds": 0}, "structure_from_the_learned_potentials": {"cell_angstrom": [10.5, 10.5, 28.0], "elements": "O O O O O Si Si Si Si O Si Si O O O O O O O O Si Si O O Si Si O O O O Si O O Si Si O O Si O O Si Si Si Si O Si O O O O O O Si Si O O O Si O O O O O Si O O O O O Si O O Hf O Hf Hf Hf Hf O O O O O O O O O O O Hf O O O O O O O O O O O O O O Hf Hf Hf O O O O O Hf Hf Hf O O O O O Hf Hf Hf Hf Hf Hf O Hf O Hf Hf O O O O O Hf Hf O O Hf O O O O B O B O O Li B O O B O B O O B Li O", "tags": "011010011110010011100101011000111100001111111011100001110000000000111001221111211121211221222121121212211212212121211212122122221122111121222112111111111111111111", "positions_angstrom": [[1.5, 6.109, 8.469], [0.342, 10.003, 11.33], [8.604, 8.475, 11.525], [9.453, 1.032, 5.142], [9.218, 6.393, 18.676], [4.208, 8.184, 6.148], [9.647, 2.476, 5.937], [8.61, 5.24, 13.208], [10.143, 8.506, 11.371], [3.705, 9.123, 10.444], [7.991, 4.68, 9.372], [3.072, 6.487, 8.336], [7.533, 4.379, 7.839], [8.471, 3.762, 12.637], [8.498, 3.562, 5.524], [2.8, 2.696, 7.462], [2.359, 1.692, 9.762], [0.77, 2.044, 11.552], [5.532, 7.497, 11.51], [9.347, 2.106, 7.5], [7.524, 4.675, 6.252], [7.844, 2.656, 11.673], [7.769, 8.031, 7.581], [2.584, 4.023, 11.415], [6.704, 9.218, 7.611], [10.498, 6.629, 8.806], [7.313, 6.118, 12.779], [3.265, 4.152, 5.377], [8.193, 6.123, 5.868], [9.105, 8.671, 5.341], [2.347, 2.413, 11.254], [3.616, 1.742, 12.064], [9.65, 0.647, 9.526], [5.175, 1.243, 12.199], [9.963, 10.041, 5.654], [0.976, 9.902, 5.134], [5.645, 8.907, 6.426], [2.952, 1.328, 8.326], [5.087, 10.399, 15.782], [0.914, 10.108, 15.196], [6.188, 5.987, 11.612], [3.974, 7.586, 10.983], [10.148, 0.933, 11.1], [3.353, 5.143, 12.396], [9.433, 5.495, 9.285], [2.338, 2.895, 5.905], [8.754, 1.322, 11.815], [3.84, 6.614, 9.715], [6.906, 5.554, 10.218], [3.351, 7.867, 7.501], [0.69, 3.065, 5.773], [9.98, 10.101, 7.276], [4.397, 5.188, 6.015], [4.854, 10.097, 9.719], [5.883, 9.106, 8.99], [4.968, 5.007, 12.051], [5.934, 4.643, 5.812], [2.359, 10.478, 5.75], [3.961, 5.355, 7.584], [3.424, 9.337, 5.328], [2.252, 0.192, 7.382], [2.692, 1.472, 5.155], [4.458, 0.77, 8.59], [8.807, 7.499, 6.474], [10.143, 7.243, 7.337], [4.354, 6.725, 5.4], [0.145, 7.881, 9.854], [8.048, 3.241, 10.144], [5.584, 0.352, 10.91], [9.003, 0.622, 8.057], [7.481, 0.161, 7.628], [4.234, 6.507, 15.939], [3.936, 5.018, 22.437], [5.086, 3.267, 22.862], [8.491, 8.528, 18.776], [2.505, 5.57, 15.774], [9.822, 3.075, 15.909], [0.308, 8.373, 15.813], [10.336, 3.277, 22.866], [5.894, 2.912, 15.873], [6.788, 9.248, 14.573], [9.908, 1.931, 17.438], [2.644, 3.275, 22.812], [0.78, 6.706, 14.578], [5.406, 5.018, 21.048], [6.621, 3.178, 19.149], [7.069, 6.379, 16.026], [5.405, 8.52, 21.045], [10.332, 10.276, 22.86], [5.352, 10.371, 17.766], [7.89, 10.274, 22.811], [7.932, 8.524, 20.854], [5.407, 1.521, 21.043], [8.152, 4.427, 16.887], [2.641, 10.272, 22.808], [9.124, 10.355, 19.051], [5.368, 0.288, 13.468], [2.685, 1.527, 20.853], [2.025, 1.097, 16.647], [2.683, 8.525, 20.848], [5.595, 5.204, 17.986], [5.083, 10.27, 22.858], [5.081, 6.768, 22.86], [6.792, 7.034, 19.112], [5.544, 7.06, 17.236], [1.271, 10.276, 21.335], [2.162, 1.568, 18.53], [7.934, 5.022, 20.856], [10.332, 6.773, 22.862], [3.271, 4.079, 16.922], [7.889, 6.777, 22.811], [7.038, 8.804, 16.98], [6.524, 3.271, 21.336], [8.401, 1.666, 18.767], [1.274, 3.277, 21.337], [4.202, 1.523, 18.271], [1.387, 3.289, 19.197], [7.936, 1.526, 20.855], [6.608, 10.152, 19.238], [7.893, 3.274, 22.813], [0.228, 4.956, 18.643], [3.934, 8.52, 22.434], [9.184, 8.523, 22.439], [7.59, 5.06, 18.788], [6.52, 6.77, 21.336], [9.187, 5.023, 22.44], [2.64, 6.775, 22.804], [3.939, 1.52, 22.436], [0.572, 4.683, 16.682], [4.972, 3.359, 17.538], [6.522, 10.272, 21.336], [0.155, 8.525, 21.049], [1.968, 7.455, 16.682], [8.109, 2.209, 15.257], [3.05, 6.759, 12.045], [4.212, 8.65, 18.022], [9.188, 1.526, 22.44], [2.048, 8.346, 18.499], [0.157, 1.529, 21.049], [2.685, 5.02, 20.851], [1.269, 6.774, 21.333], [10.47, 8.564, 17.769], [7.011, 1.32, 17.204], [0.155, 5.024, 21.047], [1.638, 10.258, 19.163], [0.325, 6.774, 13.298], [6.306, 2.41, 12.127], [5.717, 10.164, 14.643], [2.899, 4.911, 13.906], [0.638, 1.982, 14.939], [7.221, 8.568, 12.648], [7.572, 8.808, 15.659], [8.725, 5.088, 14.812], [9.197, 3.694, 19.099], [7.896, 5.346, 15.908], [1.405, 6.626, 19.23], [1.196, 0.899, 15.574], [0.564, 7.887, 12.565], [8.838, 8.458, 15.424], [7.024, 2.147, 16.042], [0.648, 9.561, 8.867], [10.025, 5.811, 12.709]]}, "structure_after_r2SCAN": {"cell_angstrom": [10.5, 10.5, 28.0], "elements": "O O O O O Si Si Si Si O Si Si O O O O O O O O Si Si O O Si Si O O O O Si O O Si Si O O Si O O Si Si Si Si O Si O O O O O O Si Si O O O Si O O O O O Si O O O O O Si O O Hf O Hf Hf Hf Hf O O O O O O O O O O O Hf O O O O O O O O O O O O O O Hf Hf Hf O O O O O Hf Hf Hf O O O O O Hf Hf Hf Hf Hf Hf O Hf O Hf Hf O O O O O Hf Hf O O Hf O O O O B O B O O Li B O O B O B O O B Li O", "tags": "011010011110010011100101011000111100001111111011100001110000000000111001221111211121211221222121121212211212212121211212122122221122111121222112111111111111111111", "positions_angstrom": [[1.5, 6.109, 8.469], [0.353, 10.014, 11.265], [8.596, 8.532, 11.511], [9.453, 1.032, 5.142], [9.157, 6.42, 18.626], [4.208, 8.184, 6.148], [9.647, 2.476, 5.937], [8.606, 5.272, 13.18], [10.135, 8.521, 11.36], [3.694, 9.135, 10.43], [7.987, 4.682, 9.375], [3.072, 6.487, 8.336], [7.533, 4.379, 7.839], [8.493, 3.802, 12.583], [8.498, 3.562, 5.524], [2.8, 2.696, 7.462], [2.347, 1.696, 9.751], [0.773, 2.055, 11.541], [5.518, 7.511, 11.48], [9.347, 2.106, 7.5], [7.524, 4.675, 6.252], [7.851, 2.671, 11.668], [7.769, 8.031, 7.581], [2.582, 4.04, 11.375], [6.704, 9.218, 7.611], [10.497, 6.634, 8.809], [7.31, 6.148, 12.734], [3.265, 4.152, 5.377], [8.193, 6.123, 5.868], [9.105, 8.671, 5.341], [2.348, 2.43, 11.246], [3.626, 1.762, 12.028], [9.645, 0.672, 9.522], [5.183, 1.269, 12.186], [9.963, 10.041, 5.654], [0.976, 9.902, 5.134], [5.645, 8.907, 6.426], [2.952, 1.328, 8.326], [5.006, 10.353, 15.718], [0.894, 10.137, 15.187], [6.167, 6.004, 11.595], [3.958, 7.598, 10.983], [10.147, 0.951, 11.105], [3.333, 5.153, 12.39], [9.427, 5.497, 9.27], [2.338, 2.895, 5.905], [8.752, 1.331, 11.814], [3.841, 6.633, 9.704], [6.887, 5.554, 10.197], [3.351, 7.867, 7.501], [0.69, 3.065, 5.773], [9.98, 10.101, 7.276], [4.397, 5.188, 6.015], [4.855, 10.1, 9.724], [5.88, 9.108, 8.984], [4.948, 5.028, 12.031], [5.934, 4.643, 5.812], [2.359, 10.478, 5.75], [3.961, 5.355, 7.584], [3.424, 9.337, 5.328], [2.252, 0.192, 7.382], [2.692, 1.472, 5.155], [4.458, 0.77, 8.59], [8.807, 7.499, 6.474], [10.143, 7.243, 7.337], [4.354, 6.725, 5.4], [0.13, 7.887, 9.844], [8.056, 3.238, 10.124], [5.589, 0.376, 10.89], [9.003, 0.622, 8.057], [7.481, 0.161, 7.628], [4.174, 6.538, 15.886], [3.867, 5.056, 22.399], [5.017, 3.304, 22.824], [8.447, 8.553, 18.757], [2.457, 5.588, 15.771], [9.725, 3.1, 15.852], [0.283, 8.408, 15.812], [10.267, 3.314, 22.828], [5.78, 2.966, 15.757], [6.77, 9.259, 14.541], [9.733, 1.951, 17.345], [2.575, 3.312, 22.775], [0.748, 6.726, 14.553], [5.337, 5.056, 21.01], [6.539, 3.211, 19.09], [6.999, 6.439, 15.932], [5.336, 8.557, 21.008], [10.263, 10.313, 22.823], [5.285, 10.4, 17.715], [7.822, 10.312, 22.774], [7.864, 8.561, 20.816], [5.338, 1.559, 21.005], [8.051, 4.469, 16.823], [2.572, 10.309, 22.771], [9.041, 10.39, 18.993], [5.381, 0.309, 13.432], [2.616, 1.564, 20.816], [1.901, 1.201, 16.644], [2.614, 8.563, 20.811], [5.554, 5.242, 17.912], [5.014, 10.308, 22.82], [5.012, 6.806, 22.823], [6.733, 7.086, 19.05], [5.489, 7.091, 17.186], [1.202, 10.314, 21.298], [2.132, 1.605, 18.535], [7.865, 5.06, 20.818], [10.263, 6.81, 22.824], [3.234, 4.127, 16.92], [7.82, 6.814, 22.774], [7.027, 8.847, 16.944], [6.456, 3.308, 21.298], [8.275, 1.686, 18.718], [1.206, 3.314, 21.3], [4.15, 1.547, 18.21], [1.312, 3.311, 19.158], [7.867, 1.563, 20.817], [6.534, 10.246, 19.188], [7.824, 3.312, 22.775], [0.175, 4.978, 18.615], [3.865, 8.557, 22.396], [9.115, 8.561, 22.402], [7.534, 5.098, 18.753], [6.452, 6.808, 21.299], [9.118, 5.06, 22.402], [2.571, 6.813, 22.767], [3.87, 1.558, 22.399], [0.497, 4.692, 16.649], [4.95, 3.378, 17.486], [6.453, 10.309, 21.298], [0.086, 8.563, 21.012], [1.915, 7.459, 16.674], [8.002, 2.277, 15.145], [3.027, 6.768, 12.025], [4.158, 8.678, 17.982], [9.119, 1.563, 22.403], [2.01, 8.374, 18.494], [0.088, 1.567, 21.012], [2.616, 5.058, 20.814], [1.2, 6.812, 21.295], [10.431, 8.6, 17.743], [6.888, 1.397, 17.108], [0.086, 5.062, 21.01], [1.604, 10.288, 19.127], [0.309, 6.808, 13.283], [6.307, 2.443, 12.086], [5.69, 10.158, 14.608], [2.855, 4.906, 13.879], [0.542, 2.001, 14.871], [7.308, 8.543, 12.763], [7.558, 8.824, 15.637], [8.684, 5.146, 14.773], [9.116, 3.727, 19.032], [7.822, 5.4, 15.858], [1.346, 6.655, 19.197], [1.116, 0.95, 15.554], [0.566, 7.92, 12.541], [8.818, 8.468, 15.367], [6.917, 2.211, 15.932], [0.632, 9.642, 9.026], [10.008, 5.86, 12.667]]}, "run_times": ["melt and quench of 2 cells with the learned potential PET-MAD, 64 runs (162 atoms): 2,270 to 5,914 s each on 4 vCPUs (AMD EPYC, Intel Xeon).", "r²SCAN relaxation, 128 runs (162 atoms): 100 to 643 s each on 16 vCPUs (AMD EPYC, Intel Xeon).", "HSE06 single point, 4 runs (162 atoms): 391 to 588 s each on 16 vCPUs (AMD EPYC)."]}